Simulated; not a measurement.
{"formula": "SrCaAs2", "space_group": "P-62m", "property": "lattice thermal conductivity", "of": {"temperature_K": 300}, "method": {"name": "the phonons' Boltzmann equation with three-phonon, four-phonon and isotope scattering, and wave-like tunnelling between branches, on forces from r²SCAN+rVV10", "program": "The DFT code, phono3py 4.13 and FourPhonon 1.3, with our own scripts for the force constants", "known_error": "In our test of r²SCAN near 300 K on 44 crystals that are bonded in three dimensions, it lay typically 13% above single crystals' measured values and 50% above polycrystals', and one in ten was off by a factor of 2."}, "notes": ["Sr and Ca are ordered here on sites with like surroundings, over which a real sample may mix them at random. The conductivity is the ordered model's. Scattering by disorder is left out, so the disordered alloy's may be several times lower, above all where it mixes unlike masses.", "The conductivity is a mean over directions, for the perfect lattice as it is at 0 K, whether or not that survives to this temperature.", "The force constants were fitted to the forces in 90 randomly displaced supercells, with Born charges found by perturbation theory with r²SCAN.", "The strongest bonds set the cubic forces' share, which says little of a loosely held atom.", "The carriers' medians are weighted by the heat that each mode carries, and that of the free path needn't be the product of the other two. These medians follow whichever modes still carry the heat, so more scattering can raise them.", "Branches are counted from the lowest at each wavevector.", "The phonons' mesh has 891 wavevectors, and a listed mode's share of the heat is that of all its equivalent wavevectors together. The modes nearest Γ also stand for the longer waves that the mesh misses, so their shares, and those of the lowest frequencies, depend on the mesh.", "Tunnelling between branches is in the conductivity, and is left out of the shares of the heat and of the medians.", "An element's sites are numbered in the order in which the structure lists them.", "Wavevectors q are in the reciprocal axes of the conventional cell."], "caution": "The crystal's structure or ground state is in some doubt; see the notes after the results.", "structure": {"cell": {"a": 8.027, "c": 6.083}, "sites": [["Sr", "3f", 0.3544, 0, 0], ["Ca", "3g", 0.6856, 0, 0.5], ["As", "2e", 0, 0, 0.2118], ["As", "4h", "1/3", "2/3", 0.2946]], "relaxed_in": "r²SCAN+rVV10", "starting_structure": "a calculated one, made by putting other elements into a structure from the Materials Project or the Crystallography Open Database and relaxing it with the learned potential PET-OMat"}, "values": {"conductivity_W_per_m_K": 4.2, "conductivity_by_axis_W_per_m_K": {"a": 4.2, "b": 4.2, "c": 4.2}, "isotopically_pure_conductivity_W_per_m_K": 4.2, "conductivity_in_100_nm_grains_W_per_m_K": 2.6, "conductivity_by_axis_within_one_100_nm_grain_W_per_m_K": {"a": 2.5, "b": 2.5, "c": 2.7}, "frequency_below_which_heat_is_carried_in_100_nm_grains_cm-1": {"50%": 62, "90%": 120}, "percent_of_heat_by_the_lowest_three_branches_in_100_nm_grains": 63, "lattice_thermal_diffusivity_mm2_per_s": 3.0, "isochoric_heat_capacity_MJ_per_m3_K": 1.4, "heat_carriers": {"median_free_path_nm": 42, "median_speed_km_per_s": 2.5, "median_lifetime_ps": 15, "percent_of_heat_capacity_that_carries_half_the_heat": 1.1}, "frequency_below_which_heat_is_carried_cm-1": {"50%": 47, "90%": 98}, "percent_of_heat_by_frequency_cm-1": {"0 to 20": 14, "20 to 40": 25, "40 to 60": 22, "60 to 80": 18, "80 to 100": 11, "100 to 120": 3, "120 to 140": 2, "over 140": 4}, "percent_of_heat_by_branch": {"1": 24, "2": 21, "3": 31, "4": 4, "5": 3, "6": 3, "7 to 36": 15}, "modes_that_carry_the_most_heat": [{"branch": 2, "at": "q = (1/9, 0, 1/11)", "equivalent_wavevectors": 12, "frequency_cm-1": 20, "speed_km_per_s": 2.6, "lifetime_ps": 160, "percent_of_heat": 7.2}, {"branch": 3, "at": "q = (1/9, 0, 0)", "equivalent_wavevectors": 6, "frequency_cm-1": 24, "speed_km_per_s": 4.5, "lifetime_ps": 97, "percent_of_heat": 7.2}, {"branch": 1, "at": "q = (1/9, 0, 0)", "equivalent_wavevectors": 6, "frequency_cm-1": 13, "speed_km_per_s": 2.5, "lifetime_ps": 180, "percent_of_heat": 4.4}, {"branch": 3, "at": "q = (0, 0, 1/11)", "equivalent_wavevectors": 2, "frequency_cm-1": 24, "speed_km_per_s": 4.7, "lifetime_ps": 150, "percent_of_heat": 4.1}, {"branch": 3, "at": "q = (1/9, 0, 1/11)", "equivalent_wavevectors": 12, "frequency_cm-1": 34, "speed_km_per_s": 4.5, "lifetime_ps": 20, "percent_of_heat": 2.6}, {"branch": 3, "at": "q = (2/9, 1/9, 1/11)", "equivalent_wavevectors": 24, "frequency_cm-1": 66, "speed_km_per_s": 3.9, "lifetime_ps": 11, "percent_of_heat": 1.5}, {"branch": 3, "at": "q = (1/9, 1/9, 0)", "equivalent_wavevectors": 6, "frequency_cm-1": 42, "speed_km_per_s": 4.4, "lifetime_ps": 28, "percent_of_heat": 1.5}, {"branch": 3, "at": "q = (2/9, 1/9, 0)", "equivalent_wavevectors": 12, "frequency_cm-1": 62, "speed_km_per_s": 4.0, "lifetime_ps": 18, "percent_of_heat": 1.4}], "heat_capacity_weighted_anharmonic_linewidth_percent_of_frequency": 1.6, "cubic_forces_at_classical_thermal_displacements_percent_of_harmonic": 21, "four_phonon_percent_of_heat_carrying_phonons_scattering": 4, "tunnelling_percent_of_conductivity": 4}, "ground_state": {"method": "r²SCAN+rVV10", "program": "dft", "energy_above_hull_meV_per_atom": 9, "magnetic_order": "none"}, "notes_on_the_results": {"notes": ["The conductivity would be 5% higher without four-phonon scattering, and unchanged in the relaxation-time approximation.", "Our own correction for the longest sound waves, which phono3py's mesh samples poorly, gives 11% of the conductivity.", "The grains' walls are taken to scatter every phonon. The conductivity in grains includes 0.16 W/(m K) of tunnelling, which was calculated again with the walls' scattering added to the modes' widths. The values by axis within one grain include tunnelling.", "Tunnelling isn't calculated again for the mean values without four-phonon scattering and with one isotope of each element, but is held at 0.15 W/(m K).", "By the fitted force constants, the lowest optical mode at Γ is 92 cm⁻¹, moving the atoms mostly along c, with 99% of its kinetic energy on As (71% on As1 and 28% on As2); and the lowest mode of the waves that double the cell, at M, is 61 cm⁻¹, moving the atoms mostly perpendicular to c, with 54% of its kinetic energy on As (49% on As2), 35% on Sr and 10% on Ca. A mode can be low because its atoms are heavy, so these shares needn't show which atom is held most loosely.", "A separate calculation of its harmonic spectrum, by frozen waves, found no imaginary mode at its own wavevectors.", "The remaining notes are on the crystal's structure and ground state.", "The crystal lies 9 meV per atom above another structure of this formula, one from our own calculations in space group P6_3/mmc.", "In r²SCAN+rVV10, a gap as narrow as this crystal's is often half the real one, or less."]}, "run_times": {"this_property": ["Drawing of randomly displaced supercells: 2 s on 4 vCPUs (AMD EPYC).", "r²SCAN+rVV10 single point, 94 runs: from 18 s (36 atoms, 16 k-points) to 94 s (60 atoms, 36 k-points) on 16 vCPUs (AMD EPYC), summing to 57 min.", "r²SCAN DFPT permittivity and Born charges with their ground state (12 atoms, 80 k-points, 288-point k-mesh for the density and further k-points of its own for the field's response): 2.0 min on 16 vCPUs (AMD EPYC).", "phono3py and FourPhonon, phonon Boltzmann transport with three-phonon scattering and randomly sampled four-phonon processes, after a fit of force constants to given forces (12 atoms, 891 three-phonon q-points): 4.2 min on 16 vCPUs (AMD EPYC).", "Together these used 17 vCPU-hours."]}}